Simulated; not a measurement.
{"formula": "Ba5Al2As6", "space_group": "Pbam", "property": "electric field gradients and quadrupole couplings", "method": {"name": "r²SCAN+rVV10", "program": "dft", "known_error": "In our tests on 74 crystals, 83 quadrupole couplings of various elements lay typically 10% from the measured ones, and within 25% four times in five, though small ones can be far off."}, "notes": ["The gradients are for atoms at rest. Vzz is the tensor's principal value of largest size. A coupling is the size of eQVzz/h, for the isotope's tabulated quadrupole moment Q (Stone, IAEA, INDC(NDS)-0833, 2021). A site's number counts its element's sites in the structure's order."], "caution": "The crystal's structure or ground state is in some doubt; see the notes after the results.", "values": {"sites": {"Ba1": {"Vzz_1e21_V_per_m2": -6.04, "asymmetry": 0.16, "isotope": "137Ba", "quadrupole_coupling_size_MHz": 34.5, "highest_NQR_line_MHz": 17.3}, "Ba2": {"Vzz_1e21_V_per_m2": -10.1, "asymmetry": 0.34, "isotope": "137Ba", "quadrupole_coupling_size_MHz": 57.5, "highest_NQR_line_MHz": 29.3}, "Ba3": {"Vzz_1e21_V_per_m2": 9.12, "asymmetry": 0.32, "isotope": "137Ba", "quadrupole_coupling_size_MHz": 52.0, "highest_NQR_line_MHz": 26.5}, "Al": {"Vzz_1e21_V_per_m2": 2.3, "asymmetry": 0.08, "isotope": "27Al", "quadrupole_coupling_size_MHz": 8.16, "highest_NQR_line_MHz": 2.44}, "As1": {"Vzz_1e21_V_per_m2": -17.7, "asymmetry": 0.59, "Vzz_axis": "along a", "isotope": "75As", "quadrupole_coupling_size_MHz": 133, "highest_NQR_line_MHz": 70.1}, "As2": {"Vzz_1e21_V_per_m2": 29.7, "asymmetry": 0.63, "Vzz_axis": "towards a neighbouring As", "isotope": "75As", "quadrupole_coupling_size_MHz": 223, "highest_NQR_line_MHz": 119}, "As3": {"Vzz_1e21_V_per_m2": 12.6, "asymmetry": 0.53, "Vzz_axis": "towards a neighbouring Al", "isotope": "75As", "quadrupole_coupling_size_MHz": 94.6, "highest_NQR_line_MHz": 49.5}}}, "structure": {"cell": {"a": 12.706, "b": 14.295, "c": 4.393}, "sites": [["Ba", "2a", 0, 0, 0], ["Ba", "4g", 0.0866, 0.2559, 0], ["Ba", "4g", 0.1746, 0.5084, 0], ["Al", "4h", 0.1766, 0.7046, 0.5], ["As", "4g", 0.1608, 0.7996, 0], ["As", "4h", 0.0021, 0.412, 0.5], ["As", "4h", 0.1648, 0.102, 0.5]], "relaxed_in": "r²SCAN+rVV10", "starting_structure": "a calculated one from the Alexandria database"}, "ground_state": {"method": "r²SCAN+rVV10", "program": "dft", "energy_above_hull_meV_per_atom": 66, "magnetic_order": "none"}, "notes_on_the_results": {"notes": ["By Löwdin's projections, As1's p orbital along the axis of Vzz holds 1.46 electrons, and the two across it 1.23 each on average; As2's p orbital along the axis of Vzz holds 0.94 electrons, and the two across it 1.39 each on average; As3's p orbital along the axis of Vzz holds 1.21 electrons, and the two across it 1.39 each on average. These counts move charge from anions to cations, so they compare only between sites with like neighbours, and to about 0.03 electron. In our tests such counts followed large changes of a gradient, but not always those of about 10%.", "The remaining notes are on the crystal's structure and ground state.", "In r²SCAN+rVV10, a gap as narrow as this crystal's is often half the real one, or less."]}, "run_times": {"this_property": ["r²SCAN+rVV10 single point with electric field gradients (26 atoms, 60 k-points): 17 s on 16 vCPUs (AMD EPYC).", "r²SCAN+rVV10 single point (26 atoms, 60 k-points): 32 s on 16 vCPUs (AMD EPYC).", "Together these used 13 vCPU-minutes."]}}